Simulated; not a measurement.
{"formula": "C19H13N3", "space_group": "P-1", "property": "refractive index and optical absorption", "method": {"name": "r²SCAN+rVV10 by independent particles, moved to HSE06's gap, without excitons, local fields, phonons or spin–orbit coupling", "program": "dft", "known_error": "In our tests on three crystals of molecules or rare-gas atoms the refractive index was 6 to 9% too high, partly because their relaxed cells are denser than the measured ones."}, "notes": ["Local fields, which are strong in a molecule or a molecular ion, would lower the index most along its bonds, and can halve the birefringence.", "The onsets rest on HSE06's gap, which is too narrow in such crystals, and leave out excitons, which lower a real edge and so take back much of that error, or reverse it. In our two tests, that gap lay 0.3 and 0.4 eV above the measured edge of absorption.", "The remaining notes are on the crystal's structure and ground state.", "In a crystal of molecules, the gap in r²SCAN+rVV10 was typically 35 to 45% narrower than by G₀W₀ in our tests."], "values": {"refractive_index_at_long_wavelengths": 1.92, "electronic_permittivity": 3.79, "refractive_index_at_589_nm": 2.02, "refractive_index_at_589_nm_by_polarisation": {"at 40° from b": 1.68, "at 48° from a": 1.81, "at 44° from a": 2.58}, "birefringence_at_long_wavelengths": 0.701, "birefringence_at_589_nm": 0.891, "abbe_number": 11, "onset_of_direct_absorption_at_1_per_μm_eV": 3.68, "onset_above_band_gap_eV": 0.05, "onset_of_direct_absorption_at_10_per_μm_eV": 3.68, "direct_absorption_at_589_nm_per_μm": 0, "efficiency_of_an_ideal_solar_cell_0.5_μm_thick_by_direct_absorption_percent": 0.6}, "structure": {"cell": {"a": 6.301, "b": 7.823, "c": 14.771, "alpha": 103.61, "beta": 94.74, "gamma": 91.4}, "sites": [["C", "2i", -0.0044, 0.4114, 0.3347], ["C", "2i", 0.0828, 0.1149, 0.7625], ["C", "2i", 0.1, 0.7909, 0.5406], ["C", "2i", 0.1104, 0.2737, 0.4598], ["C", "2i", 0.1157, 0.8138, 0.2286], ["C", "2i", 0.1568, 0.3753, 0.3962], ["C", "2i", 0.2125, 0.652, 0.6648], ["C", "2i", 0.2451, 0.8127, 0.9097], ["C", "2i", 0.2594, 0.7535, 0.6027], ["C", "2i", 0.275, 0.6391, 0.9138], ["C", "2i", 0.2719, 0.2423, 0.525], ["C", "2i", 0.2803, 0.8073, 0.2972], ["C", "2i", 0.3847, 0.1012, 0.8833], ["C", "2i", 0.3722, 0.3413, 0.1359], ["C", "2i", 0.406, 0.9097, 0.8823], ["C", "2i", 0.4028, 0.1682, 0.1409], ["C", "2i", 0.4143, 0.2209, 0.5819], ["C", "2i", 0.4274, 0.7961, 0.3543], ["C", "2i", 0.4666, 0.5622, 0.8912], ["H", "2i", 0.0315, 0.4919, 0.287], ["H", "2i", 0.0972, 0.873, 0.9295], ["H", "2i", 0.1365, 0.8681, 0.4914], ["H", "2i", 0.1603, 0.0482, 0.7026], ["H", "2i", 0.151, 0.5661, 0.9375], ["H", "2i", 0.2221, 0.4009, 0.1519], ["H", "2i", 0.3181, 0.4279, 0.3974], ["H", "2i", 0.2774, 0.0926, 0.1621], ["H", "2i", 0.3375, 0.6216, 0.7127], ["H", "2i", 0.4209, 0.8045, 0.6023], ["H", "2i", 0.4161, 0.1827, 0.9544], ["H", "2i", 0.4952, 0.4293, 0.8969], ["H", "2i", 0.4988, 0.143, 0.8406], ["N", "2i", 0.0418, 0.2294, 0.912], ["N", "2i", 0.1325, 0.7445, 0.1348], ["N", "2i", 0.1734, 0.1447, 0.8506]], "relaxed_in": "r²SCAN+rVV10", "starting_structure": "a measured one from the Crystallography Open Database"}, "ground_state": {"method": "r²SCAN+rVV10", "program": "dft", "energy_above_hull_meV_per_atom": 326, "magnetic_order": "none"}, "notes_on_the_results": {"notes": ["Every transition is moved up by 0.67 eV, which makes the least direct gap 3.68 eV, as in HSE06. The band gap in HSE06 is 3.63 eV, and without phonons nothing is absorbed between the two.", "The transition across r²SCAN+rVV10's least direct gap, at Γ, is allowed: its Kane energy 2|p|²/m is 3.30 eV, as a mean over polarisations.", "Some polarisation reaches 1 per μm at 3.68 eV, and each has done so by 4.36 eV. But they don't all reach it at once until 4.52 eV.", "Up to 11 eV, the mean ε₂, smoothed by 0.1 eV, has 5 peaks, of which the lowest in energy and the most prominent are 7.5 at 3.7 eV, 5.5 at 4.1 eV, 6.9 at 4.7 eV and 4.4 at 5.8 eV.", "The mean indices, the absorption, its onsets and the efficiency are from n and k averaged over the three principal polarisations, whose permittivities are the eigenvalues of the complex tensor. The electronic permittivity is the mean of those eigenvalues in the static limit, and so needn't be the mean index squared.", "The remaining notes are on the crystal's structure and ground state.", "Its volume ends 6% smaller than in the measured structure from which it began. The calculation leaves out thermal and zero-point expansion."]}, "run_times": {"this_property": ["HSE06 single point with band energies (70 atoms, 18 k-points, bands at 7 k-points): 77 s on 32 vCPUs (Intel Xeon).", "r²SCAN+rVV10 single point with independent-particle optics (70 atoms, 30 k-points, 274 bands, k·p interpolation between the k-points): 54 s on 16 vCPUs (AMD EPYC).", "r²SCAN+rVV10 single point with independent-particle optics (70 atoms, 30 k-points, 1 k-point for the optics, 98 empty bands): 57 s on 16 vCPUs (Intel Xeon).", "Together these used 71 vCPU-minutes."]}}